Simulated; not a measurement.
{"formula": "C10H6N2S3", "space_group": "P2_1", "property": "orbital make-up of the electronic states", "method": {"name": "r²SCAN+rVV10, with Löwdin's projections of the states", "program": "our DFT code", "known_error": "In our tests on 61 crystals, our DFT code and VASP agreed within 0.05 eV on a centre and 1 point on a share nine times in ten, but another choice of orbitals often changes a share by 10 to 60% of itself, and typically moves a centre by 0.1 eV, or by 0.3 for an early metal's d and 0.7 for a metal's p."}, "notes": ["Our DFT code projects the states on free atoms' orbitals, made orthogonal by Löwdin's method, and our own script averages over energy, so counts and shares are approximate.", "A shell's centre is the mean energy of the middle 80% of its filled states, over all its element's atoms, and its marks are the means around their 10% and 90% points. Its count includes its share of the bonds, so a formally empty shell has one too.", "Energies are from the valence-band top, and states are counted down to −12 eV. A shell may have gaps between its marks, so its centre is a mean and needn't be a level. Weight in a distant band can pull a mark far out, and the centre too.", "The shares of the highest filled and the lowest empty state are means over any states that are degenerate with them. Those within 0.3 eV can differ, since a flatter band nearby can outweigh that state.", "The rest of the states lies in shells that aren't named, such as most elements' outer s, or in no orbital, as between the atoms.", "The remaining notes are on the crystal's structure and ground state.", "In a crystal of molecules, the gap in r²SCAN+rVV10 was typically 35 to 45% narrower than by G₀W₀ in our tests."], "caution": "Some of these results are doubtful; see the notes after them.", "values": {"filled_shells": {"C 2p": {"electrons_per_atom": 2.7, "centre_eV": -5.6, "lower_mark_eV": -10.1, "upper_mark_eV": -1.4}, "H 1s": {"electrons_per_atom": 0.7, "centre_eV": -6.86, "lower_mark_eV": -10.5, "upper_mark_eV": -4.1}, "N 2p": {"electrons_per_atom": 3.3, "centre_eV": -5.2, "lower_mark_eV": -10.5, "upper_mark_eV": -1.4}, "S 3p": {"electrons_per_atom": 3.9, "centre_eV": -3.4, "lower_mark_eV": -7.8, "upper_mark_eV": -0.5}}, "shares_within_0.3_eV_of_the_valence_band_top_percent": {"S 3p": 65, "C 2p": 24, "N 2p": 10, "the rest": 1}, "shares_within_0.3_eV_of_the_conduction_band_bottom_percent": {"C 2p": 47, "S 3p": 41, "N 2p": 3, "the rest": 8}, "shares_of_the_highest_filled_state_percent": {"S 3p": 71, "C 2p": 18, "N 2p": 9, "the rest": 2}, "shares_of_the_lowest_empty_state_percent": {"C 2p": 49, "S 3p": 37, "N 2p": 5, "H 1s": 1, "the rest": 9}}, "structure": {"cell": {"a": 3.75, "b": 10.599, "c": 12.545, "beta": 98.39}, "sites": [["C", "2a", 0.0092, 0, 0.4769], ["C", "2a", 0.0634, 0.1034, 0.3212], ["C", "2a", 0.0916, 0.8843, 0.4355], ["C", "2a", 0.1284, 0.7346, 0.1756], ["C", "2a", 0.1445, 0.9928, 0.2706], ["C", "2a", 0.1592, 0.8812, 0.3292], ["C", "2a", 0.2273, 0.6114, 0.1637], ["C", "2a", 0.3938, 0.3777, 0.135], ["C", "2a", 0.4042, 0.6651, 0.3382], ["C", "2a", 0.4036, 0.568, 0.2656], ["H", "2a", 0.0244, 0.2981, 0.8804], ["H", "2a", 0.0926, 0.7991, 0.4839], ["H", "2a", 0.0526, 0.5054, 0.4412], ["H", "2a", 0.0552, 0.1916, 0.277], ["H", "2a", 0.2037, 0.9958, 0.1887], ["H", "2a", 0.5139, 0.6728, 0.4222], ["N", "2a", 0.0049, 0.6089, 0.5774], ["N", "2a", 0.2364, 0.7659, 0.2821], ["S", "2a", 0.1818, 0.5023, 0.0606], ["S", "2a", 0.4467, 0.2377, 0.083], ["S", "2a", 0.4482, 0.9135, 0.7305]], "relaxed_in": "r²SCAN+rVV10", "starting_structure": "a measured one from the Crystallography Open Database"}, "ground_state": {"method": "r²SCAN+rVV10", "program": "our DFT code", "energy_above_hull_meV_per_atom": 274, "magnetic_order": "none"}, "notes_on_the_results": {"notes": ["What a shell has below the lowest energy that is counted, as in the 2s bands of N, O and F, is left out, so its count can be short. That limit may run through a band here, so the marks and centres of C 2p, H 1s and N 2p may depend on it.", "The remaining notes are on the crystal's structure and ground state.", "Its volume ends 5% smaller than in the measured structure from which it began. The calculation leaves out thermal and zero-point expansion."]}, "run_times": {"this_property": ["Our DFT code, r²SCAN+rVV10 single point with density of states (42 atoms, 63 k-points, 450-point k-mesh for the density of states): 3.0 min on 16 vCPUs (Intel Xeon)."]}}